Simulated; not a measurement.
{"formula": "Mn2CrVTe6", "space_group": "R3", "property": "plasma frequency and Fermi velocity", "method": {"name": "r²SCAN+rVV10", "program": "The DFT code and BoltzTraP2 26.3.1", "known_error": "In our tests on 28 metals, its plasma frequencies missed the measured ones by 13% in the median and were mostly too high, most of all in the magnets Fe and FeSn, at 1.7 and 2.6 times the measured."}, "notes": ["BoltzTraP2 interpolated the bands from 371 irreducible k-points. The sums over the Fermi surface are at 300 K, without spin–orbit coupling. The plasma frequency is Drude's, unscreened. All electrons are taken to have one mean free path λ, which isn't calculated. Correlations that make electrons heavier are left out.", "These are the figures of the magnetic order that is given, and can change much with that order.", "The remaining notes are on the crystal's structure and ground state.", "r²SCAN+rVV10 can give a metal moments that are too large, or that the real one lacks, and can choose the wrong order."], "values": {"plasma_frequency_eV": 1.29, "rms_fermi_velocity_1e5_m_per_s": 2.31, "resistivity_times_mean_free_path_1e-16_ohm_m2": 79.4, "lowest_plasma_frequency_eV": 1.13, "highest_plasma_frequency_eV": 1.55, "resistivity_times_mean_free_path_along_best_axis_1e-16_ohm_m2": 58.0, "resistivity_times_mean_free_path_along_worst_axis_1e-16_ohm_m2": 97.4, "spin_polarisation_of_current_percent": 39}, "structure": {"cell": {"a": 7.004, "c": 17.989}, "sites": [["Mn", "3a", 0, 0, 0], ["Mn", "3a", 0, 0, 0.4996], ["Cr", "3a", 0, 0, 0.1825], ["V", "3a", 0, 0, 0.6811], ["Te", "9b", -0.0004, 0.32, 0.0915], ["Te", "9b", -0.0004, 0.6779, 0.5912]], "relaxed_in": "r²SCAN+rVV10", "starting_structure": "a calculated one from the Alexandria database"}, "ground_state": {"method": "r²SCAN+rVV10", "program": "dft", "energy_above_hull_meV_per_atom": 40, "magnetic_order": "ferromagnetic"}, "notes_on_the_results": {"notes": ["The plasma frequency is 1.13 eV in the ab plane and 1.55 along c, with a root mean square of 1.29.", "The resistivity times λ is 97.4 × 10⁻¹⁶ Ω m² in the ab plane and 58.0 along c, with a harmonic mean of 79.4.", "The mean plasma frequency is 1.07 eV for the majority spin and 0.71 eV for the minority spin, which add in squares. In these sums the two spins have 0.29 and 0.01 states per eV and atom, with root-mean-square velocities of 1.97 and 5.89 × 10⁵ m/s. With one relaxation time, the current's spin polarisation is 39%, in favour of the majority spin."]}, "run_times": {"this_property": ["r²SCAN+rVV10 single point with band energies, 5 runs (10 atoms, 7×7×7 k-mesh, spin-polarised): from 30 s (bands at 56 k-points) to 2.3 min (bands at 320 k-points) on 16 vCPUs (AMD EPYC), summing to 5.5 min.", "BoltzTraP2, band interpolation and Boltzmann transport, 3 runs (10 atoms): from 2 s (8 bands, 56 irreducible k-points) to 3 s (9 bands, 371 irreducible k-points) on 4 vCPUs (AMD EPYC), summing to 8 s.", "Together these used 88 vCPU-minutes."]}}